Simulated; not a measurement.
{"formula": "KIn3Cl6", "space_group": "P2_1/c", "property": "orbital make-up of the electronic states", "method": {"name": "r²SCAN+rVV10, with Löwdin's projections of the states", "program": "our DFT code", "known_error": "In our tests on 61 crystals, our DFT code and VASP agreed within 0.05 eV on a centre and 1 point on a share nine times in ten, but another choice of orbitals often changes a share by 10 to 60% of itself, and typically moves a centre by 0.1 eV, or by 0.3 for an early metal's d and 0.7 for a metal's p."}, "notes": ["Our DFT code projects the states on free atoms' orbitals, made orthogonal by Löwdin's method, and our own script averages over energy, so counts and shares are approximate.", "A shell's centre is the mean energy of the middle 80% of its filled states, over all its element's atoms, and its marks are the means around their 10% and 90% points. Its count includes its share of the bonds, so a formally empty shell has one too.", "Energies are from the valence-band top, and states are counted down to −17 eV. A shell may have gaps between its marks, so its centre is a mean and needn't be a level. Weight in a distant band can pull a mark far out, and the centre too.", "The shares of the highest filled and the lowest empty state are means over any states that are degenerate with them. Those within 0.3 eV can differ, since a flatter band nearby can outweigh that state.", "The rest of the states lies in shells that aren't named, such as most elements' outer s, or in no orbital, as between the atoms. Most metals' empty p shells aren't projected on, so their neighbours' counts and shares take in part of that weight.", "These states are calculated without spin–orbit coupling, which would split In 5p.", "The remaining notes are on the crystal's structure and ground state.", "The gap of a halide in r²SCAN+rVV10 is typically 25 to 35% too narrow, by our tests."], "structure": {"cell": {"a": 6.806, "b": 8.222, "c": 11.889, "beta": 119.64}, "sites": [["K", "2a", 0, 0, 0], ["In", "2d", 0.5, 0, 0.5], ["In", "4e", 0.1974, 0.0796, 0.7375], ["Cl", "4e", 0.1551, 0.1545, 0.4726], ["Cl", "4e", 0.2779, 0.7399, 0.4279], ["Cl", "4e", 0.3979, 0.0653, 0.2689]], "relaxed_in": "r²SCAN+rVV10", "starting_structure": "a calculated one from the Alexandria database"}, "values": {"filled_shells": {"K 3p": {"electrons_per_atom": 6.0, "centre_eV": -12.75, "lower_mark_eV": -12.9, "upper_mark_eV": -12.7}, "In 5s": {"electrons_per_atom": 1.5, "centre_eV": -2.59, "lower_mark_eV": -7.2, "upper_mark_eV": -0.1}, "In 5p": {"electrons_per_atom": 1.0, "centre_eV": null, "lower_mark_eV": null, "upper_mark_eV": -2.0}, "Cl 3p": {"electrons_per_atom": 5.5, "centre_eV": -2.7, "lower_mark_eV": -4.4, "upper_mark_eV": -1.6}}, "shares_within_0.3_eV_of_the_valence_band_top_percent": {"In 5s": 54, "Cl 3p": 40, "In 5p": 4, "the rest": 2}, "shares_within_0.3_eV_of_the_conduction_band_bottom_percent": {"In 5s": 49, "Cl 3p": 32, "In 5p": 7, "the rest": 12}, "shares_of_the_highest_filled_state_percent": {"In 5s": 54, "Cl 3p": 40, "In 5p": 4, "the rest": 2}, "shares_of_the_lowest_empty_state_percent": {"In 5s": 45, "Cl 3p": 29, "In 5p": 12, "the rest": 14}}, "ground_state": {"method": "r²SCAN+rVV10", "program": "our DFT code", "energy_above_hull_meV_per_atom": 29, "magnetic_order": "none"}, "notes_on_the_results": {"notes": ["Part of In 5p lies far down, among the s bands, which pull its lower mark down to −15.2 eV, and can pull its centre too, which comes out at −6.54 eV, so neither is given as a value.", "The highest energy at which K 3p holds most of the states is −12.69 eV, and the next band begins 6.65 eV above that."]}, "run_times": {"this_property": ["Our DFT code, r²SCAN+rVV10 single point with density of states (20 atoms, 36 k-points, 336-point k-mesh for the density of states): 1.7 min on 16 vCPUs (Intel Xeon)."]}}